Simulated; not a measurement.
{"formula": "CaCuGeO4·H2O", "space_group": "P2_1/c", "property": "magnetic ground state among collinear orders", "method": {"name": "r²SCAN+U (U = 3 eV on Cu)", "program": "dft", "known_error": "It can choose the wrong order, or give one to a crystal that really has none, and on three antiferromagnets of divalent Cu in our tests, r²SCAN with a U made the strongest coupling 1.3 to 1.9 times the measured one. Its competing phases and elements may have used any of our builds. Put on one zero, their energies agreed within 0.13 meV per atom in nine of ten, but about one magnetic run in fifty ended in another state."}, "notes": ["The moments are spins alone, and a site's is that within a sphere whose radius is about 0.4 of its atom's shortest bond.", "A label such as Cu1 counts that element's sites, in the structure's order.", "In our tests on ten oxides and oxychlorides of divalent Cu, the gap in r²SCAN with a U missed measured ones by 0.4 eV on average, and was from 1.0 too narrow to 0.4 too wide."], "caution": "Some of these results are doubtful; see the notes after them.", "structure": {"cell": {"a": 5.135, "b": 16.141, "c": 5.492, "beta": 102.71}, "sites": [["Ca", "4e", 0.1498, 0.1773, 0.3408], ["Cu", "2a", 0, 0, 0], ["Cu", "2d", 0.5, 0, 0.5], ["Ge", "4e", 0.4837, 0.1119, 0.9652], ["O", "4e", 0.1397, 0.7083, 0.8729], ["O", "4e", 0.1658, 0.6056, 0.4721], ["O", "4e", 0.3402, 0.0499, 0.1726], ["O", "4e", 0.3373, 0.0861, 0.6559], ["O", "4e", 0.3987, 0.2117, 0.0413], ["H", "4e", 0.138, 0.6678, 0.7383], ["H", "4e", 0.3205, 0.736, 0.907]], "relaxed_in": "r²SCAN+U (U = 3 eV on Cu)", "starting_structure": "a calculated one from the Materials Project"}, "values": {"magnetic_order": "antiferromagnetic", "kind_of_order_is_decided_in_this_method": true, "net_moment_μB_per_formula_unit": 0.0, "site_moments_μB": {"Cu1": [0.69, -0.69], "Cu2": [0.69, -0.69], "O2": [0.06, -0.06], "O4": [0.05, -0.05]}, "list_of_orders": [{"order": "the ground state's order (spins opposed in all of the Cu1–Cu2 pairs at 3.32 Å, none at 4.15 Å and half at 8.47 Å)", "energy_meV_per_magnetic_atom": -12.6}, {"order": "spins opposed in all of the Cu1–Cu2 pairs at 3.32 Å, all at 4.15 Å and all at 8.47 Å", "energy_meV_per_magnetic_atom": -11.2}, {"order": "spins opposed in all of the Cu1–Cu2 pairs at 3.32 Å, all at 4.15 Å and none at 8.47 Å", "energy_meV_per_magnetic_atom": -11.2}, {"order": "spins opposed in all of the Cu1–Cu2 pairs at 3.32 Å, all at 4.15 Å and half at 8.47 Å", "energy_meV_per_magnetic_atom": -11.2}, {"order": "parallel spins", "energy_meV_per_magnetic_atom": 0}]}, "ground_state": {"method": "r²SCAN+U", "program": "dft", "energy_above_hull_meV_per_atom": 0}, "notes_on_the_results": {"notes": ["By their coarse meshes of k-points, the list's energies can be several meV off.", "Spins are opposed in all of the Cu1–Cu2 pairs at 3.32 Å and in none at 4.15 Å. The spins form (101) layers 1.7 Å apart, two up and two down.", "This is the lowest state found from 17 collinear starts. The list's distances and energies, per Cu, are from rougher runs with fewer k-points, on the structure relaxed from parallel spins. With the full k-points, and relaxed only where that promised a gain, this state lies 12.6 meV per Cu below parallel spins. Relaxing this order promised next to no gain, so its structure is the one to which the parallel start relaxed. The list leaves out further states, from −7.2 up.", "The electrons with a U may settle in several states, and this is the lowest that a search found in this cell."]}}